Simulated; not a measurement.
{"formula": "Tl4MnIn3S8", "space_group": "R-3m", "property": "band gap", "method": {"name": "HSE06, without phonons or spin–orbit coupling", "program": "dft", "known_error": "In our tests HSE06 left no gap in two magnets that are measured to have one of about 1 eV or more."}, "notes": ["The calculation keeps the crystal's symmetry, so it could miss a gap that needs orbitals or charges to order, or atoms to pair.", "The remaining notes are on the crystal's structure and ground state.", "Without a U, r²SCAN can turn an insulating sulfide or selenide with moments into a metal, as r²SCAN did GaV₄S₈ in our tests, though most such metals had no gap in HSE06 either.", "r²SCAN can give a metal moments that are too large, or that the real one lacks, and can choose the wrong order."], "structure": {"cell": {"a": 7.672, "c": 22.09}, "sites": [["Tl", "3a", 0, 0, 0], ["Tl", "9e", 0.5, 0, 0], ["Mn", "3b", 0, 0, 0.5], ["In", "9d", 0.5, 0, 0.5], ["S", "6c", 0, 0, 0.2314], ["S", "18h", 0.1617, 0.8383, 0.5633]], "relaxed_in": "r²SCAN", "starting_structure": "a calculated one from the Alexandria database"}, "values": {"band_gap_eV": 0.0}, "ground_state": {"method": "r²SCAN", "program": "dft", "energy_above_hull_meV_per_atom": 26, "band_gap_eV": 0.0, "band_gap_with_spin_orbit_eV": 0.0, "magnetic_order": "ferromagnetic"}, "notes_on_the_results": {"notes": ["It isn't counted as a half-metal in HSE06: the minority spin has a gap of 0.99 eV, but the Fermi level lies at or beyond its lower edge.", "The remaining notes are on the crystal's structure and ground state.", "The ground state's Fermi level lies about 0.4 eV below a gap of about 0.4 eV, with 1 hole between them for every 16 atoms."]}, "run_times": {"this_property": ["HSE06 single point with band energies (16 atoms, 50 k-points, bands at 7 k-points, spin-polarised): 93 s on 16 vCPUs (Intel Xeon).", "HSE06 single point with band energies (16 atoms, 50 k-points, bands at 7 k-points, spin-polarised): 67 s on 32 vCPUs (Intel Xeon).", "PBEsol+U single point, 2 runs (16 atoms, 2×2×2 k-mesh, spin-polarised): 6 to 8 s each on 4 vCPUs (Intel Xeon).", "PBEsol+U search for the lowest filling of the orbitals (16 atoms, 2×2×2 k-mesh, spin-polarised, light settings): 9 s on 4 vCPUs (Intel Xeon).", "Together these used 62 vCPU-minutes."]}}